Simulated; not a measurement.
{"formula": "CaRu4Ge6", "space_group": "I-42m", "property": "plasma frequency and Fermi velocity", "method": {"name": "r²SCAN", "program": "The DFT code and BoltzTraP2 26.3.1", "known_error": "In our tests on 28 metals, its plasma frequencies missed the measured ones by 13% in the median and were mostly too high, most of all in the magnets Fe and FeSn, at 1.7 and 2.6 times the measured."}, "notes": ["BoltzTraP2 interpolated the bands from 244 irreducible k-points. The sums over the Fermi surface are at 300 K, without spin–orbit coupling. The plasma frequency is Drude's, unscreened. All electrons are taken to have one mean free path λ, which isn't calculated. Correlations that make electrons heavier are left out."], "caution": "Some of these results are doubtful; see the notes after them.", "structure": {"cell": {"a": 6.486, "c": 9.147}, "sites": [["Ca", "2a", 0, 0, 0], ["Ru", "8i", 0.1701, 0.1701, 0.4127], ["Ge", "4c", 0, 0.5, 0], ["Ge", "8i", 0.1794, 0.1794, 0.7023]], "relaxed_in": "r²SCAN", "starting_structure": "a calculated one from the Open Quantum Materials Database"}, "values": {"plasma_frequency_eV": 0.89, "rms_fermi_velocity_1e5_m_per_s": 1.49, "resistivity_times_mean_free_path_1e-16_ohm_m2": 102, "lowest_plasma_frequency_eV": 0.8, "highest_plasma_frequency_eV": 1.05, "resistivity_times_mean_free_path_along_best_axis_1e-16_ohm_m2": 75.5, "resistivity_times_mean_free_path_along_worst_axis_1e-16_ohm_m2": 123}, "ground_state": {"method": "r²SCAN", "program": "dft", "energy_above_hull_meV_per_atom": 91, "magnetic_order": "none"}, "notes_on_the_results": {"notes": ["The plasma frequency is 0.80 eV in the ab plane and 1.05 along c, with a root mean square of 0.89. On their own k-mesh, these sums have 0.24 states per eV and atom at the Fermi level.", "The resistivity times λ is 123 × 10⁻¹⁶ Ω m² in the ab plane and 75.5 along c, with a harmonic mean of 102.", "In this method it has few carriers, whose number rests on a slight overlap of the bands, so these figures are only rough."]}, "run_times": {"this_property": ["r²SCAN single point with band energies (11 atoms, 6×6×6 k-mesh, bands at 40 k-points): 18 s on 4 vCPUs (AMD EPYC).", "r²SCAN single point with band energies, 4 runs (11 atoms, 6×6×6 k-mesh): from 11 s (bands at 102 k-points) to 36 s (bands at 320 k-points) on 16 vCPUs, summing to 1.8 min.", "BoltzTraP2, band interpolation and Boltzmann transport, 3 runs (11 atoms, 4 bands): from 3 s (40 irreducible k-points) to 3 s (244 irreducible k-points) on 4 vCPUs (AMD EPYC), summing to 9 s.", "Together these used 31 vCPU-minutes."]}}